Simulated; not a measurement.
{"formula": "Ag3Zn2In", "space_group": "Pmmn", "property": "electric field gradients and quadrupole couplings", "method": {"name": "r²SCAN", "program": "dft", "known_error": "In our tests on 74 crystals, 83 quadrupole couplings of various elements lay typically 10% from the measured ones, and within 25% four times in five, though small ones can be far off."}, "notes": ["The gradients are for atoms at rest. Vzz is the tensor's principal value of largest size. A coupling is the size of eQVzz/h, for the isotope's tabulated quadrupole moment Q (Stone, IAEA, INDC(NDS)-0833, 2021). A site's number counts its element's sites in the structure's order.", "Spin–orbit coupling is left out, which can move the gradients at and beside In. In our tests it moved some heavy elements' by next to nothing, and Bi's in Bi₂Se₃ by over half."], "caution": "Some of these results are doubtful; see the notes after them.", "values": {"sites": {"Ag1": {"Vzz_1e21_V_per_m2": 2.59, "asymmetry": 0.76}, "Ag2": {"Vzz_1e21_V_per_m2": -1.93, "asymmetry": 0.89}, "Zn": {"Vzz_1e21_V_per_m2": 2.66, "asymmetry": 0.59, "isotope": "67Zn", "quadrupole_coupling_size_MHz": 7.83, "highest_NQR_line_MHz": 2.22}, "In": {"Vzz_1e21_V_per_m2": -3.26, "asymmetry": 0.4, "Vzz_axis": "along c", "isotope": "115In", "quadrupole_coupling_size_MHz": 60.9, "highest_NQR_line_MHz": 10.0}}}, "structure": {"origin_choice": 2, "cell": {"a": 4.628, "b": 9.093, "c": 4.895}, "sites": [["Ag", "2a", 0.25, 0.25, 0.0599], ["Ag", "4e", 0.25, 0.5742, 0.1021], ["Zn", "4e", 0.25, 0.0776, 0.5893], ["In", "2b", 0.25, 0.75, 0.592]], "relaxed_in": "r²SCAN", "starting_structure": "a calculated one from the Alexandria database"}, "ground_state": {"method": "r²SCAN", "program": "dft", "energy_above_hull_meV_per_atom": 44, "magnetic_order": "none"}, "notes_on_the_results": {"notes": ["By Löwdin's projections, In's p orbital along the axis of Vzz holds 1.04 electrons, and the two across it 1.06 each on average. These counts move charge from anions to cations, so they compare only between sites with like neighbours, and to about 0.03 electron. In our tests an imbalance of under 0.2 electron followed the gradient poorly.", "At Ag1, Ag2 and Zn, a coarser mesh of k-points may change the gradient by up to a quarter, or by 0.04 × 10²¹ V/m² where it is small.", "Where the asymmetry is near 1, Vzz's sign and axis say little."]}, "run_times": {"this_property": ["r²SCAN single point with electric field gradients, 2 runs (12 atoms): 8 s (450 k-points) and 15 s (900 k-points) on 16 vCPUs (AMD EPYC).", "r²SCAN single point (12 atoms, 450 k-points): 15 s on 16 vCPUs (AMD EPYC).", "Together these used 10 vCPU-minutes."]}}